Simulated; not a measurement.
{"material": "amorphous Zr₁O₁.₇₁N₀.₁₉ on monolayer MoS₂", "family": "amorphous insulators on monolayer channels", "design": {"channel": "MoS2", "host": "Zr", "guest": null, "share": 0.3, "nitrogen": 0.1}, "what": "one periodic stack of amorphous Zr₁O₁.₇₁N₀.₁₉ and monolayer MoS₂, with two interfaces", "formula": "Mo12Zr38H8N8O68S24", "method": "A stack is periodic, with one perfect trigonal prismatic sheet of 12 formula units between the two faces of a film of the insulator. The film was melted and quenched alone by the learned potential PET-MAD, with every mass set to 25 u, and four hydrogens on each face, which extra anions balance (two H₂O in an oxide). Restraints kept it within 21 Å, the anions apart, and each hydrogen on an anion near its face. That potential, with D3's dispersion, laid the sheet on the film and set the stack's height. Then r²SCAN+rVV10 relaxed its atoms for up to about eight steps at Γ, and r²SCAN at one other k-point lined up the sheet and the film's middle by the potentials at their atoms. The insulator's edges are medians over 6 cells of the glass alone, which PET-MAD quenched and r²SCAN relaxed. They are from PBE0 with 1/ε∞ of exact exchange, in one snapshot of PET-MAD's zero-point and 300 K vibrations. The sheet is cut from the 2H crystal, as r²SCAN+rVV10 relaxes that. Its edges are the free sheet's in HSE06, each moved as spin–orbit coupling moves r²SCAN's. The code is our DFT code, but for the crystal, the spin–orbit shifts and the glass's ε∞, which are VASP's.", "check_against_measurements": {"summary": "This method failed its check, against 20 barriers for holes by photoemission on MoS₂ and WS₂ of one or more layers. A change of insulator was 1.31 eV off (root mean square), where 0.5 was allowed and predicting no change gives 1.28. The values were 1.0 eV off, and the worst, one each of TiO₂ and ZnO, 2.5 eV. Three changes of channel on silica were 0.95 eV off, against 0.57. Six conduction edges by internal photoemission were from 0.4 eV too low to 1.4 eV too high. These figures are from before hydrogen was tethered to the anions in the melt. The channel's gap, which the barrier for electrons subtracts, is unchecked, as are the density, the permittivity and the bonds.", "properties": {}}, "caveats": ["The barriers rest on the dipoles of the film's faces, which the potential and the assumed amount of hydrogen set, and the standard errors leave that out. The potential feels no long-range field, and nothing keeps a film unpolarised. So a stack's barriers are for the film's middle, between faces whose own can differ by 2 eV. An insulator that is grown on a sheet may meet it quite differently, and its screening of the sheet's gap isn't included.", "A stack has a gap if r²SCAN gives it over 0.3 eV at its one k-point. The others are averaged in, and the mean is unsound if they are the majority.", "By our own rule, a cell is partly crystallised if its cations' strongest Bragg peak is over half a perfect crystal's. Glassy ones have 0.15 to 0.4 of it, and some lie between.", "The hybrid's gaps of these glasses can miss those of real films by about 2 eV either way. Silica's is 9.9 eV against a measured 8.9 (Afanas'ev and Stesmans, 2000).", "The quick quench leaves defects in some films, such as molecules of water, or silicon with under four anions."], "against_photoemission": "This very pair wasn't compared. In the check's ZrO₂ on monolayer MoS₂, the barrier for holes is 1.51 eV below one group's measured value. In the check's ZrO₂ on multilayer MoS₂, the barrier for holes is 0.23 eV above one group's measured value. Those two groups' measurements conflict by about 1.7 eV, once the calculated change with thickness is allowed for. Nitrogen moves the valence edge, and this design may miss by another amount.", "this_stack": {"electron_barrier_ev": 1.14, "hole_barrier_ev": 1.509, "r2scan_gap_at_one_k_point_ev": 2.11}, "mean_of_all_stacks": {"electron_barrier_ev": 1.592, "hole_barrier_ev": 1.056, "percent_with_a_gap": 100.0}, "partly_crystallised": false, "strongest_bragg_peak_of_the_cations": 0.258, "closest_pair_across_without_hydrogen": {"atoms": "S–O", "angstrom": 2.89}, "hydrogens_on_no_anion": 0, "quench_ps": 13.8, "structure_from_learned_potential": {"lattice_angstrom": [[11.0, 0.0, 0.0], [-5.5, 9.526, 0.0], [0.0, 0.0, 23.461]], "sites_fractional": [["Mo", 0.1686, 0.6903, 0.0593], ["S", 0.8367, 0.3562, 0.9931], ["S", 0.8355, 0.3559, 0.1257], ["Mo", 0.3342, 0.0214, 0.0607], ["S", 0.0023, 0.6895, 0.9931], ["S", 0.0019, 0.6891, 0.1262], ["Mo", 0.1687, 0.1877, 0.0604], ["S", 0.8368, 0.8555, 0.9936], ["S", 0.8366, 0.8556, 0.1257], ["Mo", 0.3354, 0.5212, 0.0591], ["S", 0.0032, 0.1883, 0.9936], ["S", 0.0015, 0.1887, 0.1265], ["Mo", 0.5013, 0.855, 0.0593], ["S", 0.1688, 0.5224, 0.9932], ["S", 0.1694, 0.5245, 0.1242], ["Mo", 0.502, 0.3549, 0.0604], ["S", 0.1694, 0.0223, 0.994], ["S", 0.1684, 0.0218, 0.1268], ["Mo", 0.6691, 0.6885, 0.0596], ["S", 0.3351, 0.3535, 0.9938], ["S", 0.3352, 0.3558, 0.1264], ["Mo", 0.8359, 0.022, 0.0596], ["S", 0.5021, 0.6882, 0.993], ["S", 0.5009, 0.6879, 0.125], ["Mo", 0.6684, 0.1891, 0.0593], ["S", 0.335, 0.8564, 0.9935], ["S", 0.3355, 0.8551, 0.1262], ["Mo", 0.8361, 0.5229, 0.0596], ["S", 0.499, 0.1864, 0.9948], ["S", 0.503, 0.189, 0.1266], ["Mo", 0.0035, 0.8557, 0.0598], ["S", 0.6683, 0.5216, 0.9937], ["S", 0.6695, 0.5231, 0.1262], ["Mo", 0.0022, 0.355, 0.0595], ["S", 0.6688, 0.0218, 0.9931], ["S", 0.6684, 0.0233, 0.1251], ["Zr", 0.0694, 0.3517, 0.5971], ["O", 0.1452, 0.4239, 0.2472], ["Zr", 0.5455, 0.4626, 0.6544], ["Zr", 0.7713, 0.7914, 0.3782], ["O", 0.6375, 0.1157, 0.681], ["N", 0.9926, 0.2497, 0.5192], ["Zr", 0.9829, 0.6822, 0.4556], ["O", 0.9901, 0.2706, 0.3897], ["O", 0.3565, 0.5363, 0.4876], ["N", 0.7629, 0.1809, 0.2753], ["Zr", 0.1801, 0.4154, 0.4392], ["N", 0.3246, 0.8298, 0.5712], ["Zr", 0.0638, 0.2296, 0.728], ["Zr", 0.5858, 0.5085, 0.3045], ["O", 0.606, 0.7366, 0.5152], ["Zr", 0.7429, 0.9966, 0.6754], ["O", 0.4769, 0.5888, 0.2683], ["O", 0.6677, 0.9169, 0.3534], ["Zr", 0.8228, 0.5089, 0.5685], ["O", 0.0434, 0.6813, 0.5412], ["O", 0.7974, 0.6911, 0.4491], ["N", 0.6431, 0.5224, 0.5559], ["O", 0.1619, 0.0888, 0.5624], ["Zr", 0.2262, 0.9386, 0.5404], ["N", 0.7831, 0.6576, 0.3201], ["Zr", 0.5497, 0.9596, 0.4115], ["O", 0.3322, 0.7627, 0.6768], ["O", 0.8643, 0.7514, 0.7537], ["O", 0.6026, 0.8652, 0.7342], ["O", 0.756, 0.3454, 0.7617], ["O", 0.5293, 0.6497, 0.6283], ["Zr", 0.0567, 0.1047, 0.358], ["Zr", 0.2583, 0.1348, 0.6473], ["O", 0.805, 0.1819, 0.854], ["Zr", 0.4152, 0.7127, 0.5429], ["Zr", 0.7019, 0.0007, 0.814], ["O", 0.4437, 0.0689, 0.2653], ["Zr", 0.4426, 0.9638, 0.6422], ["Zr", 0.9748, 0.8236, 0.6845], ["O", 0.0593, 0.7234, 0.3776], ["O", 0.2284, 0.5543, 0.5884], ["O", 0.0057, 0.1784, 0.2883], ["O", 0.8706, 0.1827, 0.628], ["Zr", 0.8638, 0.331, 0.4394], ["O", 0.8566, 0.0905, 0.7471], ["O", 0.0129, 0.3815, 0.7133], ["O", 0.5017, 0.3292, 0.3533], ["O", 0.064, 0.5073, 0.4489], ["O", 0.9756, 0.5114, 0.2741], ["O", 0.3442, 0.7645, 0.2687], ["O", 0.7202, 0.1213, 0.4619], ["O", 0.4656, 0.8482, 0.4782], ["O", 0.9067, 0.9323, 0.3167], ["O", 0.8196, 0.8741, 0.6537], ["O", 0.4885, 0.092, 0.3782], ["O", 0.079, 0.8976, 0.4793], ["O", 0.6384, 0.327, 0.8869], ["Zr", 0.5104, 0.2726, 0.541], ["O", 0.8279, 0.4774, 0.4808], ["O", 0.7059, 0.4208, 0.6514], ["O", 0.1627, 0.2776, 0.6497], ["O", 0.7958, 0.3456, 0.3649], ["O", 0.0159, 0.5082, 0.831], ["O", 0.2966, 0.5922, 0.7659], ["O", 0.25, 0.4868, 0.3628], ["N", 0.6975, 0.823, 0.8462], ["O", 0.6125, 0.9371, 0.5992], ["O", 0.1986, 0.3011, 0.7887], ["O", 0.4028, 0.3235, 0.598], ["O", 0.0447, 0.6694, 0.6968], ["Zr", 0.5664, 0.566, 0.4674], ["O", 0.352, 0.0277, 0.7034], ["O", 0.6611, 0.8561, 0.2276], ["Zr", 0.3037, 0.9207, 0.3113], ["Zr", 0.3971, 0.3505, 0.7857], ["Zr", 0.3736, 0.1865, 0.41], ["N", 0.543, 0.5538, 0.738], ["Zr", 0.4075, 0.6601, 0.3313], ["Zr", 0.7002, 0.6564, 0.8049], ["Zr", 0.3576, 0.0001, 0.7869], ["O", 0.1524, 0.891, 0.6266], ["O", 0.3704, 0.1725, 0.8174], ["Zr", 0.4521, 0.6752, 0.7125], ["Zr", 0.0287, 0.0686, 0.498], ["O", 0.4807, 0.3548, 0.467], ["Zr", 0.8136, 0.3664, 0.8416], ["O", 0.52, 0.9931, 0.8159], ["O", 0.6952, 0.2659, 0.555], ["O", 0.1979, 0.8097, 0.7987], ["O", 0.5383, 0.4729, 0.8483], ["O", 0.8431, 0.9626, 0.5414], ["Zr", 0.7256, 0.7493, 0.5822], ["Zr", 0.1468, 0.6808, 0.6198], ["O", 0.4015, 0.2904, 0.703], ["Zr", 0.7837, 0.0077, 0.2784], ["Zr", 0.1299, 0.6187, 0.7674], ["Zr", 0.9507, 0.3331, 0.3061], ["Zr", 0.6105, 0.2319, 0.301], ["Zr", 0.9719, 0.6766, 0.3], ["O", 0.1899, 0.2173, 0.435], ["O", 0.1307, 0.8428, 0.2658], ["Zr", 0.7699, 0.1064, 0.5451], ["O", 0.9243, 0.9887, 0.422], ["O", 0.8691, 0.6955, 0.6135], ["O", 0.8163, 0.5818, 0.8489], ["O", 0.9588, 0.4578, 0.614], ["Zr", 0.804, 0.3203, 0.6843], ["O", 0.403, 0.0976, 0.5959], ["O", 0.3747, 0.8171, 0.3687], ["O", 0.0873, 0.0429, 0.7026], ["O", 0.6349, 0.3897, 0.2551], ["O", 0.3828, 0.0949, 0.4868], ["N", 0.5556, 0.6338, 0.3849], ["O", 0.2199, 0.0599, 0.3532], ["H", 0.1552, 0.4911, 0.2181], ["H", 0.1708, 0.3602, 0.2301], ["H", 0.5998, 0.7548, 0.2311], ["H", 0.3503, 0.7639, 0.2278], ["H", 0.5636, 0.232, 0.8922], ["H", 0.9153, 0.6487, 0.8456], ["H", 0.5742, 0.4181, 0.8711], ["H", 0.6993, 0.8132, 0.8896]]}, "structure_after_r2scan": {"lattice_angstrom": [[11.0, 0.0, 0.0], [-5.5, 9.526, 0.0], [0.0, 0.0, 23.461]], "sites_fractional": [["Mo", 0.1608, 0.6977, 0.0558], ["S", 0.829, 0.3646, 0.9889], ["S", 0.8273, 0.3638, 0.1223], ["Mo", 0.3271, 0.0303, 0.0573], ["S", 0.9945, 0.6977, 0.9891], ["S", 0.9937, 0.6968, 0.1226], ["Mo", 0.1606, 0.1969, 0.0564], ["S", 0.8282, 0.864, 0.9893], ["S", 0.8285, 0.864, 0.1221], ["Mo", 0.3276, 0.5302, 0.0553], ["S", 0.9947, 0.197, 0.9894], ["S", 0.9933, 0.1969, 0.1228], ["Mo", 0.4942, 0.864, 0.0558], ["S", 0.1608, 0.5308, 0.989], ["S", 0.1614, 0.5316, 0.1215], ["Mo", 0.4942, 0.3638, 0.0565], ["S", 0.1618, 0.0309, 0.9899], ["S", 0.1599, 0.0302, 0.1234], ["Mo", 0.6611, 0.6972, 0.0559], ["S", 0.3274, 0.3627, 0.9894], ["S", 0.3272, 0.3643, 0.1229], ["Mo", 0.8272, 0.0305, 0.0558], ["S", 0.4944, 0.6973, 0.989], ["S", 0.4932, 0.6962, 0.1218], ["Mo", 0.6607, 0.1974, 0.0554], ["S", 0.3274, 0.865, 0.9896], ["S", 0.3276, 0.8629, 0.1231], ["Mo", 0.8276, 0.5307, 0.0556], ["S", 0.4909, 0.1951, 0.9907], ["S", 0.4954, 0.1978, 0.1232], ["Mo", 0.9946, 0.8639, 0.0559], ["S", 0.6603, 0.53, 0.9895], ["S", 0.6617, 0.5312, 0.1227], ["Mo", 0.9942, 0.3637, 0.0558], ["S", 0.6603, 0.03, 0.9888], ["S", 0.6606, 0.0316, 0.122], ["Zr", 0.074, 0.3484, 0.599], ["O", 0.1415, 0.4218, 0.247], ["Zr", 0.5495, 0.4593, 0.6555], ["Zr", 0.7723, 0.7879, 0.3802], ["O", 0.6425, 0.1151, 0.6819], ["N", 0.9947, 0.2467, 0.5199], ["Zr", 0.9855, 0.6795, 0.456], ["O", 0.9925, 0.27, 0.3908], ["O", 0.3582, 0.5317, 0.4888], ["N", 0.7617, 0.178, 0.2775], ["Zr", 0.1818, 0.4148, 0.4398], ["N", 0.3287, 0.8269, 0.5728], ["Zr", 0.0688, 0.225, 0.7295], ["Zr", 0.5845, 0.5063, 0.3057], ["O", 0.6082, 0.7321, 0.5175], ["Zr", 0.7478, 0.9947, 0.6756], ["O", 0.4769, 0.5889, 0.2698], ["O", 0.6618, 0.9089, 0.3541], ["Zr", 0.8269, 0.5061, 0.5696], ["O", 0.0461, 0.6802, 0.5424], ["O", 0.8, 0.6891, 0.4509], ["N", 0.6457, 0.5183, 0.5575], ["O", 0.1653, 0.0839, 0.5636], ["Zr", 0.2294, 0.9343, 0.5417], ["N", 0.7824, 0.6564, 0.3212], ["Zr", 0.5493, 0.9588, 0.413], ["O", 0.3348, 0.759, 0.6788], ["O", 0.8722, 0.7519, 0.757], ["O", 0.6039, 0.8683, 0.734], ["O", 0.7642, 0.3436, 0.7637], ["O", 0.5333, 0.6462, 0.6306], ["Zr", 0.0574, 0.1027, 0.3588], ["Zr", 0.2624, 0.1311, 0.6486], ["O", 0.8108, 0.1798, 0.856], ["Zr", 0.4175, 0.709, 0.5442], ["Zr", 0.7064, 0.0008, 0.8147], ["O", 0.4431, 0.0696, 0.2661], ["Zr", 0.4469, 0.9613, 0.6447], ["Zr", 0.9786, 0.8199, 0.6865], ["O", 0.0589, 0.7215, 0.3772], ["O", 0.2311, 0.5512, 0.5903], ["O", 0.0041, 0.1759, 0.2892], ["O", 0.8744, 0.1805, 0.6287], ["Zr", 0.864, 0.3279, 0.4417], ["O", 0.8599, 0.0887, 0.748], ["O", 0.02, 0.3781, 0.713], ["O", 0.4979, 0.3258, 0.3539], ["O", 0.065, 0.5062, 0.4499], ["O", 0.9734, 0.5076, 0.2757], ["O", 0.3477, 0.7649, 0.2691], ["O", 0.7211, 0.1157, 0.4627], ["O", 0.466, 0.8404, 0.478], ["O", 0.9051, 0.9304, 0.318], ["O", 0.8231, 0.8701, 0.6556], ["O", 0.489, 0.0914, 0.379], ["O", 0.0857, 0.8956, 0.4788], ["O", 0.6372, 0.3194, 0.8856], ["Zr", 0.5138, 0.2678, 0.542], ["O", 0.8295, 0.4757, 0.4819], ["O", 0.7083, 0.4153, 0.6523], ["O", 0.1665, 0.2728, 0.6509], ["O", 0.795, 0.3413, 0.3674], ["O", 0.022, 0.5059, 0.8322], ["O", 0.3009, 0.5849, 0.7666], ["O", 0.2527, 0.4909, 0.3642], ["N", 0.6955, 0.8187, 0.8462], ["O", 0.617, 0.9355, 0.6005], ["O", 0.2009, 0.2967, 0.7907], ["O", 0.4064, 0.318, 0.5994], ["O", 0.0481, 0.6647, 0.6986], ["Zr", 0.5682, 0.5618, 0.4694], ["O", 0.3564, 0.0261, 0.7056], ["O", 0.6603, 0.8614, 0.2251], ["Zr", 0.3026, 0.9196, 0.3114], ["Zr", 0.4, 0.3493, 0.7876], ["Zr", 0.3736, 0.183, 0.4114], ["N", 0.5509, 0.5527, 0.7393], ["Zr", 0.4123, 0.6638, 0.3331], ["Zr", 0.7065, 0.654, 0.8072], ["Zr", 0.3602, 0.9976, 0.7892], ["O", 0.1559, 0.8872, 0.6287], ["O", 0.3765, 0.1722, 0.8193], ["Zr", 0.4586, 0.6738, 0.7144], ["Zr", 0.0327, 0.0646, 0.4988], ["O", 0.4831, 0.35, 0.4684], ["Zr", 0.82, 0.3643, 0.8439], ["O", 0.526, 0.9968, 0.8175], ["O", 0.7005, 0.2631, 0.5547], ["O", 0.2039, 0.805, 0.8004], ["O", 0.5434, 0.4723, 0.8501], ["O", 0.8477, 0.959, 0.5427], ["Zr", 0.7301, 0.746, 0.5837], ["Zr", 0.1494, 0.6775, 0.6212], ["O", 0.4034, 0.2889, 0.7049], ["Zr", 0.7814, 0.0041, 0.2801], ["Zr", 0.1358, 0.6145, 0.7684], ["Zr", 0.951, 0.3304, 0.3076], ["Zr", 0.6101, 0.2305, 0.3023], ["Zr", 0.9707, 0.6742, 0.3], ["O", 0.1909, 0.2152, 0.4356], ["O", 0.1303, 0.8399, 0.2657], ["Zr", 0.7741, 0.1029, 0.5455], ["O", 0.9266, 0.9858, 0.4234], ["O", 0.8718, 0.6904, 0.616], ["O", 0.8222, 0.5783, 0.8526], ["O", 0.9626, 0.4556, 0.6153], ["Zr", 0.8089, 0.3179, 0.6858], ["O", 0.4069, 0.0931, 0.5975], ["O", 0.3736, 0.8176, 0.3698], ["O", 0.0914, 0.0391, 0.7044], ["O", 0.6371, 0.3899, 0.2566], ["O", 0.3869, 0.0897, 0.4879], ["N", 0.5576, 0.6295, 0.3863], ["O", 0.2197, 0.0576, 0.3536], ["H", 0.1585, 0.499, 0.2221], ["H", 0.1771, 0.367, 0.2291], ["H", 0.6027, 0.7598, 0.2286], ["H", 0.3647, 0.7699, 0.2287], ["H", 0.5581, 0.2257, 0.8816], ["H", 0.9214, 0.6461, 0.8504], ["H", 0.5786, 0.4147, 0.8716], ["H", 0.6647, 0.7935, 0.8878]]}, "definitions": "The barrier for holes is the channel's valence edge less the insulator's, and that for electrons is the insulator's conduction edge less the channel's. By our own rule, the glass's valence edge passes over one filled level for every 20 anions, which in oxides usually puts it 0.2 to 0.7 eV under the highest, and with nitrogen can put it further. Its conduction edge passes over up to as many empty levels that are spread over fewer than ten atoms.", "run_times": ["r²SCAN and HSE06 on the channel in our DFT code, 2 runs (3 to 12 atoms): 8 to 30 s each on 16 vCPUs (AMD EPYC, Intel Xeon).", "melt, quench and vibrations of the glass with PET-MAD, 6 runs (99 atoms): 1,173 to 2,043 s each on 4 vCPUs (AMD EPYC, Intel Xeon).", "r²SCAN relaxation of the glass in our DFT code, 6 runs (99 atoms): 108 to 392 s each on 16 vCPUs (AMD EPYC).", "levels of the glass in our DFT code, once with HSE06 and twice with dielectric-dependent PBE0, 6 runs (99 atoms): 217 to 528 s each on 16 vCPUs (AMD EPYC, Intel Xeon).", "melt and quench of the film with PET-MAD, 16 runs (122 atoms): 1,449 to 2,379 s each on 4 vCPUs (AMD EPYC).", "relaxation of the sheet on the film with PET-MAD and D3, 16 runs (158 atoms): 440 to 732 s each on 4 vCPUs (AMD EPYC).", "r²SCAN+rVV10 relaxation of the stack in our DFT code, 16 runs (158 atoms): 68 to 264 s each on 16 vCPUs (AMD EPYC, Intel Xeon)."]}